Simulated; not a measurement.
{"formula": "Sr4Se3S", "space_group": "P4/mmm", "property": "point defect", "of": {"defect": "N on Se's site", "site": ["Se", "2g", 0, 0, 0.2516]}, "method": {"name": "HSE06 supercell at one k-point, with the atoms held where r²SCAN+rVV10 left them after a search in PBEsol, and corrected for its size", "program": "VASP 6.6.1, with our DFT code for the band gap and the permittivities, and pydefect 0.10.1 for the correction"}, "notes": ["Charges from +1 to −1 were calculated, in a supercell of 48 atoms whose images lie 9.8 Å apart. There, at one mean-value k-point, away from Γ, VASP relaxed eleven defect structures with PBEsol, and then, with r²SCAN+rVV10, the best at each charge that the defect held. A relaxation stops, often at its first step in the second functional, once it is predicted to gain under 4 meV more in the first or 8 meV in the second, and that gain is counted. One that runs out of steps may have up to 50 meV left. The size correction (after Kumagai and Oba) uses a static permittivity of 10.3 to 10.5 by axis. Of two sites it is on the one that is lowest at a charge of −1, by 0.17 eV in PBEsol. Its other charges were started only there, and on another site its levels may differ.", "Each charge's spin was chosen at a k-point that splits degenerate levels, and in PBEsol unless another came close there, so a higher one may be the true one. Only the nearest neighbours are listed, so longer bonds may be left out.", "The remaining notes are on the crystal's structure and ground state.", "The gap in r²SCAN+rVV10 is typically 20 to 30% too narrow, by our tests."], "caution": "Some of these results are doubtful; see the notes after them.", "structure": {"cell": {"a": 4.377, "c": 12.371}, "sites": [["Sr", "1a", 0, 0, 0], ["Sr", "1b", 0, 0, 0.5], ["Sr", "2h", 0.5, 0.5, 0.2549], ["Se", "1c", 0.5, 0.5, 0], ["Se", "2g", 0, 0, 0.2516], ["S", "1d", 0.5, 0.5, 0.5]], "relaxed_in": "r²SCAN+rVV10", "starting_structure": "a calculated one from the Open Quantum Materials Database"}, "values": {"host_band_gap_eV": 3.1, "stable_charges": [1, 0, -1], "transition_levels": [{"charges": "+1/0", "above_valence_band_eV": 0.57, "below_conduction_band_eV": 2.53}, {"charges": "0/-1", "above_valence_band_eV": 1.56, "below_conduction_band_eV": 1.55}]}, "ground_state": {"method": "r²SCAN+rVV10", "program": "our DFT code", "energy_above_hull_meV_per_atom": 8, "magnetic_order": "none"}, "notes_on_the_results": {"notes": ["VASP then ran HSE06 on three of the defect's structures and on the perfect cell, with the atoms held. Those are the states that were stable in r²SCAN or might become so, and the hybrid hasn't tested any other charge. The valence-band top is the perfect cell's highest level, moved by r²SCAN's step from its k-point to the true top, and the gap of 3.1 eV is HSE06's by our DFT code.", "As the Fermi level rises through the gap, the defect's charge goes from +1 to 0, then −1. (+1/0) lies 0.57 eV above the valence-band top and 2.53 eV below the conduction-band bottom. (0/−1) lies 1.56 eV above the valence-band top and 1.55 eV below the conduction-band bottom.", "Counting from the valence-band top, the study from r²SCAN+rVV10's energies, in the same gap, has (+1/0) at 0.38 eV; (0/−1) at 1.46 eV.", "At a charge of −1, it has 6 Sr at 2.71 to 2.79 Å, where Se had 6 Sr at 3.07 to 3.11 Å. At a charge of 0, with one unpaired electron and 93% of the atoms' spin on one N, it has 6 Sr at 2.83 to 2.97 Å, where Se had 6 Sr at 3.07 to 3.11 Å. At a charge of +1, with two unpaired electrons and 94% of the atoms' spin on one N, it has 6 Sr at 3.02 to 3.17 Å, where Se had 6 Sr at 3.07 to 3.11 Å.", "HSE06 often makes so wide a gap too narrow, by a few tenths of an eV or, in the widest, by over 2 eV, so levels may lie further from one edge or both than is given, and one just inside the true gap may be missed.", "Another form of this crystal is 4 meV per atom lower, so this one may be unstable to a distortion that this supercell can't hold."], "on_the_method": {"known_error": "Only two deep acceptors' levels were checked, which were 0.06 and 0.13 eV deeper than measured."}}, "run_times": {"this_property": ["Our DFT code, r²SCAN single point, 2 runs (8 atoms): 12 s (36 k-points) and 19 s (144 k-points) on 4 vCPUs (Intel Xeon).", "Our DFT code, r²SCAN single point with band energies, 3 runs (8 atoms): from 10 s (36 k-points, bands at 8 k-points) to 16 s (36 k-points, bands at 40 k-points) on 4 vCPUs (Intel Xeon), summing to 39 s.", "Our DFT code, HSE06 single point (8 atoms, 36 k-points): 24 s on 16 vCPUs (Intel Xeon).", "Our DFT code, r²SCAN DFPT Γ-point phonons, permittivity and Born charges with their ground state (8 atoms, 72 k-points, further k-points of its own for the field's response): 55 s on 16 vCPUs (Intel Xeon).", "pydefect, finite-size charge corrections, 12 runs: 2 to 3 s each on 4 vCPUs, summing to 33 s.", "Its runs, timed or not, include those on the perfect crystal, and the semilocal search for the defect's structures."]}}